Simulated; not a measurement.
{"formula": "Sr2Pb2SmCu3O8", "space_group": "P4/mmm", "property": "relaxed structure and formation energy", "method": {"name": "r²SCAN+U (U = 3 eV on Cu)", "program": "our DFT code", "known_error": "On oxides, oxysalts and halides of mono- and divalent Cu in our tests, each left out of the fit of its elements' energies, it missed measured formation enthalpies by 0.02 eV per atom on average. Its competing phases and elements may have used one too. Put on one zero, their energies agreed within 0.13 meV per atom in nine of ten, but about one magnetic run in fifty ended in another state."}, "notes": ["A learned potential took the relaxation's first steps, and DFT finished it. No distortion of lower symmetry was looked for, except any that an order of spins or orbitals brings, so the crystal may be unstable against one.", "The values with spin–orbit coupling rest on a further run, with no atom moved and the spins started along c. All the others leave it out. In our tests on four compounds of Pb, formation energies lay 0.12 eV per atom below measured enthalpies on average without the coupling, and 0.03 below with it.", "The hull is built from a list of measured and predicted phases of these elements, in the same method. Most of those were relaxed by a learned potential and then loosely by DFT, which in a few left the potential's cell as it was.", "The energies of the metals with a U, and of O₂, F₂ and Cl₂, each have a shift that is fitted to measured formation enthalpies.", "A label such as Cu1 counts that element's sites, in the structure's order.", "Our list of phases has no other structure of this formula, so none was compared.", "Sm is calculated as trivalent, with its 4f electrons held in the core, so their moment and levels are left out. Its PAW file is pslibrary's, regenerated with an added f projector that was set by agreement with VASP.", "Holding 4f in the core leaves false steps in formation energy from one lanthanide to the next. In our tests against measurement, and relative to La₂O₃, the sesquioxides in plain r²SCAN are bound too weakly by 0.4 eV for each Pr, 0.25 for Nd and 0.1 for Sm, and too strongly by up to 0.1 for Tb to Er and 0.2 for Tm. Gd's and Lu's, with 4f in the valence, are 0.15 and 0.2 too weak on that scale. The steps are smaller in alloys. The energy above the hull mostly cancels these steps. A frozen 4f shell overstates the lanthanides' contraction. In our r²SCAN tests against measured cells, insulators' volumes were typically 2% too large with Pr or Nd and 1 to 2% too small with Dy to Tm, against 0.5% too large with Y, La or Lu. Sm's empty 4f level may really lie below the conduction band, and narrow the gap.", "Its gap is called direct or indirect in the zone of the magnetic cell, which is twice as large as the crystal's primitive cell and folds its bands.", "In our tests on ten oxides and oxychlorides of divalent Cu, the gap in r²SCAN with a U missed measured ones by 0.4 eV on average, and was from 1.0 too narrow to 0.4 too wide.", "Its values with spin–orbit coupling are our DFT code's without it, plus the changes that VASP finds in r²SCAN+U, since our DFT code can't add it with our PAW files that hold 4f electrons in the core.", "r²SCAN+U can choose the wrong magnetic order, or give one to a crystal that really has none.", "Where Cu is beyond divalent, the gap and the moments can be false: r²SCAN with a U gave both to LaCuO₃, whose films are paramagnetic metals (Wang et al., arXiv:2504.07369, 2025)."], "caution": "Some of these results are doubtful; see the notes after them.", "structure": {"cell": {"a": 3.828, "c": 15.866}, "sites": [["Sr", "2g", 0, 0, 0.2211], ["Pb", "2h", 0.5, 0.5, 0.3868], ["Sm", "1a", 0, 0, 0], ["Cu", "1b", 0, 0, 0.5], ["Cu", "2h", 0.5, 0.5, 0.1079], ["O", "2g", 0, 0, 0.3828], ["O", "2h", 0.5, 0.5, 0.2516], ["O", "4i", 0, 0.5, 0.0951]], "relaxed_in": "r²SCAN+U (U = 3 eV on Cu)", "before_relaxation": {"source": "a calculated one from the Materials Project", "space_group": "P4/mmm", "cell": {"a": 3.854, "c": 16.084}, "sites": [["Sr", "2g", 0, 0, 0.2226], ["Pb", "2h", 0.5, 0.5, 0.3881], ["Sm", "1a", 0, 0, 0], ["Cu", "1b", 0, 0, 0.5], ["Cu", "2h", 0.5, 0.5, 0.1071], ["O", "2g", 0, 0, 0.3843], ["O", "2h", 0.5, 0.5, 0.2523], ["O", "4i", 0, 0.5, 0.0946]]}}, "values": {"formation_energy_eV_per_atom": -1.969, "energy_above_hull_meV_per_atom": 10, "band_gap_eV": 0.96, "gap_is_direct": false, "least_direct_gap_eV": 0.97, "density_g_per_cm3": 7.56, "volume_Å3_per_atom": 14.53, "magnetic_order_without_4f_moments": "antiferromagnetic", "kind_of_order_is_decided_in_this_method": true, "net_moment_without_4f_moments_μB_per_formula_unit": 0.0, "formation_energy_with_spin_orbit_eV_per_atom": -1.948, "band_gap_with_spin_orbit_eV": 0.87, "dimensions_of_bonding": 3, "is_polar": false, "nearest_neighbours_Å": {"Cu–O": 1.86, "Pb–O": 2.14, "Sm–O": 2.44, "Sr–O": 2.57}, "neighbours": {"Sr": "9 O (1 at 2.57, 4 at 2.75 and 4 at 2.77 Å)", "Pb": "5 O (1 at 2.14 and 4 at 2.71 Å)", "Sm": "8 O at 2.44 Å [SmO₈ cube]", "Cu1": "2 O at 1.86 Å (180° apart)", "Cu2": "5 O (4 at 1.92 and 1 at 2.28 Å) [CuO₅ square pyramid]", "O1": "1 Cu at 1.86 Å, 1 Sr at 2.57 Å and 4 Pb at 2.71 Å", "O2": "1 Pb at 2.14 Å, 1 Cu at 2.28 Å (Pb–O–Cu 180°) and 4 Sr at 2.75 Å", "O3": "2 Cu at 1.92 Å (168° apart), 2 Sm at 2.44 Å and 2 Sr at 2.77 Å"}, "shortest_distances_of_other_pairs_Å": {"Sm–Cu": 3.2, "Sr–Cu": 3.25, "Pb–Cu": 3.25, "Cu–Cu": 3.43, "Sr–Sm": 3.51, "Pb–Pb": 3.59, "Sr–Pb": 3.77, "Sr–Sr": 3.83, "Sm–Sm": 3.83}, "lowest_mixture_of_other_formulas": [{"formula": "SrCuO2", "space_group": "Cmcm", "share_of_atoms": 0.375, "formation_energy_eV_per_atom": -1.993, "structure_is_from": "the Materials Project"}, {"formula": "PbO", "space_group": "P4/nmm", "share_of_atoms": 0.25, "formation_energy_eV_per_atom": -1.322, "structure_is_from": "the Materials Project"}, {"formula": "Sm2CuO4", "space_group": "I4/mmm", "share_of_atoms": 0.219, "formation_energy_eV_per_atom": -2.97, "structure_is_from": "the Materials Project"}, {"formula": "SrCu2O2", "space_group": "I4_1/amd", "share_of_atoms": 0.156, "formation_energy_eV_per_atom": -1.608, "structure_is_from": "the Materials Project"}], "energy_above_that_mixture_meV_per_atom": 10}, "notes_on_the_results": {"notes": ["The formation energy is relative to fcc Sr (ferromagnetic in r²SCAN, unlike the real metal; the moments lower it by about 8 meV per atom), fcc Pb, rhombohedral Sm, Cu's fitted energy and O₂'s fitted energy.", "The relaxed crystal is itself among the listed phases, one from the Materials Project, and the Materials Project or the COD lists a sample in its space group.", "Occupations of the d shells' natural orbitals, out of 1 for each spin, with U = 3 eV on Cu: Cu1, 1.00 × 2, 0.99 × 2, 0.86 in both spins; Cu2, majority 1.00 × 3, 0.98, 0.97 and minority 1.00 × 3, 0.97, 0.43.", "The electrons with a U may settle in several states, and this is the lowest that a search found in this cell.", "In VASP's r²SCAN+U, the gap with spin–orbit coupling is 1.23 eV, against 1.32 eV without it. VASP's runs for spin–orbit coupling didn't start from its filling of the orbitals, and with a U they may have ended in others."]}, "run_times": {"relaxation_and_ground_state": ["Our DFT code, r²SCAN+U single point, 8 runs: from 17 s to 51 s (both of those: 16 atoms, 36 k-points, spin-polarised) on 4 vCPUs (AMD EPYC), summing to 4.1 min.", "Our DFT code, r²SCAN+U single point, 10 runs (spin-polarised): from 19 s (32 atoms, 72 k-points, light settings) to 56 s (16 atoms, 392 k-points) on 16 vCPUs, summing to 5.8 min.", "Our DFT code, r²SCAN+U search for the lowest filling of the orbitals, 2 runs (spin-polarised, light settings): 21 s (32 atoms, 9 k-points) and 82 s (16 atoms, 16 k-points) on 4 vCPUs (AMD EPYC).", "Our DFT code, r²SCAN+U relaxation, 3 runs (spin-polarised): from 21 s (32 atoms, 50 k-points, 2 steps) to 43 s (16 atoms, 196 k-points, 9 steps) on 16 vCPUs (AMD EPYC), summing to 95 s.", "Our DFT code, r²SCAN+U single point with band energies, 2 runs (32 atoms, 100 k-points, spin-polarised): 26 s (bands at 6 k-points) and 62 s (bands at 41 k-points) on 16 vCPUs (AMD EPYC)."]}}